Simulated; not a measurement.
{"material": "AgMg(110) on In₂O₃(110) (bixbyite structure)", "family": "metal films on ceramics with which they would react", "design": {"metal": "AgMg(110)", "substrate": "In2O3(110)"}, "interface": "AgMg(110) on In₂O₃(110) (bixbyite structure)", "metal_structure": "caesium chloride", "model": "A clean film on a clean face, at 0 K. It is strained to a common cell with at least six of its atoms to a layer, and never to a smaller one or a multiple of that, even where the two lattices match, so it usually meets the face at many different sites. The work of adhesion is the work to part them, or twice the metal's surface energy if that is less. The contact angle follows from it by the Young–Dupré equation.", "method": "r²SCAN+rVV10 with PAW at 450 eV, in the DFT code. The learned potential PET-MAD searched for the face's reconstruction and the film's placing, and DFT relaxed the lowest that it found, with the ceramic's lower half held and the film's outer layers rigid. There is no dipole correction. Each material's crystal and surface energy, and an insulator's band edges, were calculated once beforehand, and aren't among this design's timed runs.", "check_against_measurements": {"summary": "This method failed its check. On 45 pairs that would react, changes in the work of adhesion were 1.3 J/m² from those of liquid drops, mostly read at second hand, where 0.45 was allowed and predicting none gives 0.94. Under half of the large changes had the right sign. The drops' works were divided by 0.78, for temperature. A real drop lies on the products of its reaction, while this film lies on the unreacted crystal. The angle was not scored, and the height and any barrier are unchecked.", "properties": {}}, "warnings": ["A barrier below about 1 eV may be no barrier at all, since r²SCAN's Fermi level stops near its own conduction edge, which lies up to 0.8 eV below HSE06's.", "The film is perfectly ordered, and none of its elements is let gather at a face. Its contact angle is only formal."], "caution": "Some of these results are doubtful; see the notes after them.", "work_of_adhesion_J_per_m2": 1.75, "work_to_part_J_per_m2": 1.75, "work_to_part_before_sides_relax_J_per_m2": 2.59, "work_to_part_by_PET_MAD_J_per_m2": 1.56, "contact_angle_degrees": 53, "metal_surface_energy_J_per_m2": 1.09, "ceramic_surface_energy_mean_of_both_faces_J_per_m2": 1.53, "first_layer_above_highest_ceramic_atom_angstrom": 2.03, "first_layer_to_nearest_ceramic_atom": {"Ag–O": {"least_angstrom": 2.34, "mean_angstrom": 3.03}, "Ag–In": {"least_angstrom": 2.64, "mean_angstrom": 3.07}, "Mg–O": {"least_angstrom": 1.95, "mean_angstrom": 2.31}, "Mg–In": {"least_angstrom": 2.75, "mean_angstrom": 3.06}}, "in_the_top_angstrom_of_a_cell_of_the_bare_face": "6 O and 4 In", "area_angstrom2": 145.1, "film_principal_strains": [0.027, 0.027], "angle_as_laid_between_film_shortest_in_plane_bond_and_face_shortest_repeat_degrees": 0.0, "k_mesh": [3, 2, 1], "electron_barrier_with_HSE06_edges_eV": -0.18, "ceramic_HSE06_gap_on_its_mesh_eV": 2.65, "barrier_range_over_the_middle_atoms_eV": 0.41, "barrier_definition": "The bulk's HSE06 conduction edge, lined up on the electrostatic potential at the slab's middle atoms, less the slab's r²SCAN+rVV10 Fermi level. The range is the span of those atoms' line-ups. That span is between single sites of a thin, relaxed slab, and isn't the mean's error. In 173 test designs the innermost atoms alone moved the mean by at most about 0.25 eV.", "bulk_HSE06_and_r2SCAN_edges_seconds_on_16_CPUs": 905, "crystals": ["AgMg is indexed in Pm-3m, with a = 3.288 Å, as DFT relaxed it. It started from the Crystallography Open Database's entry 1509456, which PET-MAD relaxed first."], "structure_relaxed_by_PET_MAD": {"cell_angstrom": [[5.848, 8.27, 0.0], [-11.695, 8.27, 0.0], [0.0, 0.0, 33.182]], "elements": ["O", "O", "O", "O", "In", "In", "O", "O", "In", "In", "In", "In", "O", "O", "In", "In", "O", "O", "O", "O", "In", "In", "O", "O", "O", "O", "O", "O", "In", "In", "In", "In", "O", "O", "O", "O", "O", "O", "In", "In", "O", "O", "O", "O", "In", "In", "O", "O", "In", "In", "In", "In", "O", "O", "In", "In", "O", "O", "O", "O", "In", "In", "O", "O", "O", "O", "O", "O", "In", "In", "In", "In", "O", "O", "O", "O", "O", "O", "In", "In", "O", "O", "O", "O", "In", "In", "O", "O", "In", "In", "In", "In", "O", "O", "In", "In", "O", "O", "O", "O", "In", "In", "O", "O", "O", "O", "O", "O", "In", "In", "In", "In", "O", "O", "O", "O", "O", "O", "In", "In", "O", "O", "O", "O", "In", "In", "O", "O", "In", "In", "In", "In", "O", "O", "In", "In", "O", "O", "O", "O", "In", "In", "O", "O", "O", "O", "O", "O", "In", "In", "In", "In", "O", "O", "O", "O", "O", "O", "In", "In", "Mg", "Mg", "Mg", "Mg", "Mg", "Mg", "Mg", "Mg", "Mg", "Ag", "Ag", "Ag", "Ag", "Ag", "Ag", "Ag", "Ag", "Ag", "Mg", "Mg", "Mg", "Mg", "Mg", "Mg", "Mg", "Mg", "Mg", "Ag", "Ag", "Ag", "Ag", "Ag", "Ag", "Ag", "Ag", "Ag", "Mg", "Mg", "Mg", "Mg", "Mg", "Mg", "Mg", "Mg", "Mg", "Ag", "Ag", "Ag", "Ag", "Ag", "Ag", "Ag", "Ag", "Ag", "Mg", "Mg", "Mg", "Mg", "Mg", "Mg", "Mg", "Mg", "Mg", "Ag", "Ag", "Ag", "Ag", "Ag", "Ag", "Ag", "Ag", "Ag"], "positions_angstrom": [[-5.221, 8.37, 5.5], [3.55, 8.37, 5.5], [-7.953, 10.324, 5.558], [0.818, 10.324, 5.558], [-10.026, 10.097, 5.794], [-1.255, 10.097, 5.794], [-5.594, 14.026, 5.714], [-2.67, 5.756, 5.714], [-7.319, 8.248, 5.914], [1.453, 8.248, 5.914], [-1.456, 4.133, 5.922], [-4.379, 12.403, 5.922], [-0.337, 2.392, 5.707], [-3.261, 10.662, 5.707], [4.131, 6.4, 6.093], [-4.64, 6.4, 6.093], [2.006, 6.178, 6.046], [-6.766, 6.178, 6.046], [-0.716, 8.102, 6.023], [-9.488, 8.102, 6.023], [-4.563, 9.436, 7.237], [-1.639, 1.166, 7.237], [-0.419, 5.175, 7.426], [-3.342, 13.445, 7.426], [1.941, 2.932, 7.524], [-0.983, 11.202, 7.524], [-5.404, 11.446, 7.482], [-2.48, 3.176, 7.482], [-7.52, 11.087, 7.577], [1.252, 11.087, 7.577], [-1.666, 6.943, 7.495], [-4.59, 15.213, 7.495], [-7.813, 13.185, 7.729], [-4.889, 4.915, 7.729], [-6.687, 9.05, 7.808], [2.084, 9.05, 7.808], [5.048, 7.526, 7.733], [-3.724, 7.526, 7.733], [1.675, 5.075, 7.827], [-7.096, 5.075, 7.827], [-9.633, 8.266, 9.02], [-0.861, 8.266, 9.02], [-3.616, 10.112, 9.082], [-0.692, 1.842, 9.082], [-1.258, 3.982, 9.168], [-4.182, 12.252, 9.168], [2.256, 6.555, 9.336], [-6.516, 6.555, 9.336], [1.457, 2.078, 9.428], [-1.467, 10.348, 9.428], [-7.294, 14.472, 9.388], [-4.37, 6.202, 9.388], [-5.154, 14.119, 9.417], [-2.23, 5.849, 9.417], [-7.517, 8.417, 9.639], [1.255, 8.417, 9.639], [-8.092, 10.565, 9.661], [0.68, 10.565, 9.661], [0.834, 4.162, 9.713], [-2.09, 12.432, 9.713], [-1.653, 7.364, 10.9], [-4.577, 15.634, 10.9], [-7.909, 13.163, 11.02], [-4.986, 4.893, 11.02], [-4.985, 11.644, 11.035], [-2.061, 3.374, 11.035], [4.91, 7.481, 11.066], [-3.862, 7.481, 11.066], [-4.188, 9.584, 11.177], [-1.264, 1.314, 11.177], [1.66, 5.449, 11.177], [-7.112, 5.449, 11.177], [-6.275, 9.175, 11.279], [2.497, 9.175, 11.279], [-10.742, 9.514, 11.336], [-1.97, 9.514, 11.336], [0.427, 7.261, 11.34], [-8.344, 7.261, 11.34], [-7.112, 11.231, 11.419], [-4.188, 2.961, 11.419], [0.698, 4.227, 12.655], [-2.198, 12.511, 12.696], [-1.968, 6.242, 12.724], [-4.88, 14.494, 12.7], [-7.109, 14.331, 12.699], [-4.185, 6.075, 12.721], [-8.335, 10.181, 12.952], [0.428, 10.179, 12.945], [-1.465, 4.131, 12.964], [-4.367, 12.4, 12.96], [-7.292, 8.268, 12.968], [1.464, 8.265, 12.962], [2.493, 6.357, 13.044], [-6.267, 6.36, 13.067], [1.267, 2.19, 13.208], [-1.657, 10.464, 13.228], [-3.869, 10.305, 13.264], [-0.95, 2.027, 13.252], [-6.528, 12.298, 13.326], [-3.611, 4.025, 13.309], [1.247, 5.29, 14.476], [-1.629, 13.579, 14.55], [-6.255, 9.288, 14.652], [2.484, 9.264, 14.64], [4.904, 7.016, 14.594], [-3.88, 7.053, 14.646], [0.438, 7.361, 14.711], [-8.324, 7.381, 14.696], [-1.653, 6.958, 14.748], [-4.559, 15.223, 14.706], [-7.502, 11.097, 14.772], [1.272, 11.082, 14.752], [-10.75, 9.054, 14.893], [-1.952, 9.075, 14.908], [-0.85, 4.854, 14.929], [-3.757, 13.148, 14.929], [2.057, 3.364, 14.984], [-0.823, 11.654, 15.034], [-4.163, 9.19, 15.043], [-1.274, 0.873, 14.99], [-6.667, 12.364, 16.313], [-3.756, 4.164, 16.224], [2.274, 5.947, 16.224], [-6.522, 6.058, 16.349], [1.663, 8.102, 16.349], [-7.1, 8.178, 16.345], [-0.773, 2.324, 16.586], [-3.571, 10.658, 16.61], [4.414, 6.156, 16.509], [-4.332, 6.28, 16.603], [-10.249, 10.304, 16.564], [-1.415, 10.317, 16.649], [-8.072, 10.023, 16.672], [0.724, 9.969, 16.701], [-4.529, 12.534, 16.793], [-1.658, 4.225, 16.807], [-2.178, 6.388, 16.81], [-5.152, 14.699, 16.771], [3.754, 8.176, 16.877], [-4.992, 8.318, 17.007], [-7.426, 11.471, 18.178], [-4.624, 3.366, 17.996], [-10.87, 9.107, 18.241], [-1.937, 8.954, 18.17], [1.118, 7.358, 18.413], [-7.947, 7.685, 18.338], [2.05, 3.233, 18.356], [-0.846, 11.708, 18.394], [1.692, 5.271, 18.126], [-7.026, 5.63, 18.375], [-4.022, 9.546, 18.448], [-1.42, 1.154, 18.379], [-0.366, 4.94, 18.332], [-3.266, 13.348, 18.372], [3.874, 5.415, 18.552], [-4.825, 5.502, 18.559], [-5.326, 11.539, 18.668], [-2.703, 2.991, 18.662], [-1.094, 7.045, 18.496], [-10.067, 7.112, 18.488], [-4.126, 23.89, 20.304], [-4.777, 18.651, 19.722], [-12.883, 30.699, 20.272], [-7.762, 24.061, 21.098], [-8.668, 19.441, 20.601], [-10.954, 24.711, 20.886], [-12.637, 19.942, 20.364], [-13.878, 25.131, 20.121], [-9.984, 29.082, 19.958], [-5.48, 26.0, 21.129], [-6.401, 21.561, 20.811], [-1.678, 25.168, 20.97], [-8.925, 26.583, 21.05], [-10.056, 22.03, 20.821], [-12.389, 27.378, 20.893], [-13.08, 22.7, 21.141], [-3.333, 20.6, 21.013], [-16.469, 23.902, 21.066], [-3.603, 25.526, 23.074], [-5.02, 20.846, 23.104], [-6.305, 16.181, 23.242], [-7.101, 26.353, 23.189], [-8.275, 21.693, 23.008], [-10.492, 27.176, 23.129], [-11.499, 22.571, 23.206], [-13.564, 28.157, 23.189], [-14.854, 23.47, 23.165], [-5.788, 23.616, 22.971], [-7.137, 19.033, 22.917], [-2.763, 22.808, 22.722], [-9.375, 24.477, 23.194], [-10.598, 19.937, 22.764], [-12.705, 25.274, 22.956], [-8.32, 28.927, 22.715], [-15.748, 26.303, 22.485], [-11.319, 29.856, 22.642], [-4.422, 23.1, 25.357], [-5.721, 18.505, 25.357], [-12.868, 30.451, 25.357], [-7.67, 24.019, 25.357], [-8.97, 19.424, 25.357], [-10.919, 24.938, 25.357], [-12.218, 20.343, 25.357], [-14.168, 25.856, 25.357], [-9.62, 29.532, 25.357], [-5.396, 25.856, 25.357], [-6.696, 21.262, 25.357], [-2.147, 24.938, 25.357], [-8.645, 26.775, 25.357], [-9.944, 22.181, 25.357], [-11.894, 27.694, 25.357], [-13.193, 23.1, 25.357], [-3.447, 20.343, 25.357], [-16.442, 24.019, 25.357], [-3.772, 25.397, 27.682], [-5.071, 20.803, 27.682], [-6.371, 16.208, 27.682], [-7.02, 26.316, 27.682], [-8.32, 21.722, 27.682], [-10.269, 27.235, 27.682], [-11.569, 22.64, 27.682], [-13.518, 28.154, 27.682], [-14.818, 23.559, 27.682], [-6.046, 23.559, 27.682], [-7.345, 18.965, 27.682], [-2.797, 22.64, 27.682], [-9.295, 24.478, 27.682], [-10.594, 19.884, 27.682], [-12.543, 25.397, 27.682], [-7.995, 29.073, 27.682], [-15.792, 26.316, 27.682], [-11.244, 29.992, 27.682]]}, "structure_relaxed_by_DFT": {"cell_angstrom": [[5.848, 8.27, 0.0], [-11.695, 8.27, 0.0], [0.0, 0.0, 33.182]], "elements": ["O", "O", "O", "O", "In", "In", "O", "O", "In", "In", "In", "In", "O", "O", "In", "In", "O", "O", "O", "O", "In", "In", "O", "O", "O", "O", "O", "O", "In", "In", "In", "In", "O", "O", "O", "O", "O", "O", "In", "In", "O", "O", "O", "O", "In", "In", "O", "O", "In", "In", "In", "In", "O", "O", "In", "In", "O", "O", "O", "O", "In", "In", "O", "O", "O", "O", "O", "O", "In", "In", "In", "In", "O", "O", "O", "O", "O", "O", "In", "In", "O", "O", "O", "O", "In", "In", "O", "O", "In", "In", "In", "In", "O", "O", "In", "In", "O", "O", "O", "O", "In", "In", "O", "O", "O", "O", "O", "O", "In", "In", "In", "In", "O", "O", "O", "O", "O", "O", "In", "In", "O", "O", "O", "O", "In", "In", "O", "O", "In", "In", "In", "In", "O", "O", "In", "In", "O", "O", "O", "O", "In", "In", "O", "O", "O", "O", "O", "O", "In", "In", "In", "In", "O", "O", "O", "O", "O", "O", "In", "In", "Mg", "Mg", "Mg", "Mg", "Mg", "Mg", "Mg", "Mg", "Mg", "Ag", "Ag", "Ag", "Ag", "Ag", "Ag", "Ag", "Ag", "Ag", "Mg", "Mg", "Mg", "Mg", "Mg", "Mg", "Mg", "Mg", "Mg", "Ag", "Ag", "Ag", "Ag", "Ag", "Ag", "Ag", "Ag", "Ag", "Mg", "Mg", "Mg", "Mg", "Mg", "Mg", "Mg", "Mg", "Mg", "Ag", "Ag", "Ag", "Ag", "Ag", "Ag", "Ag", "Ag", "Ag", "Mg", "Mg", "Mg", "Mg", "Mg", "Mg", "Mg", "Mg", "Mg", "Ag", "Ag", "Ag", "Ag", "Ag", "Ag", "Ag", "Ag", "Ag"], "positions_angstrom": [[-5.221, 8.37, 5.5], [3.55, 8.37, 5.5], [-7.953, 10.324, 5.558], [0.818, 10.324, 5.558], [-10.026, 10.097, 5.794], [-1.255, 10.097, 5.794], [-5.594, 14.026, 5.714], [-2.67, 5.756, 5.714], [-7.319, 8.248, 5.914], [1.453, 8.248, 5.914], [-1.456, 4.133, 5.922], [-4.379, 12.403, 5.922], [-0.337, 2.392, 5.707], [-3.261, 10.662, 5.707], [4.131, 6.4, 6.093], [-4.64, 6.4, 6.093], [2.006, 6.178, 6.046], [-6.766, 6.178, 6.046], [-0.716, 8.102, 6.023], [-9.488, 8.102, 6.023], [-4.563, 9.436, 7.237], [-1.639, 1.166, 7.237], [-0.419, 5.175, 7.426], [-3.342, 13.445, 7.426], [1.941, 2.932, 7.524], [-0.983, 11.202, 7.524], [-5.404, 11.446, 7.482], [-2.48, 3.176, 7.482], [-7.52, 11.087, 7.577], [1.252, 11.087, 7.577], [-1.666, 6.943, 7.495], [-4.59, 15.213, 7.495], [-7.813, 13.185, 7.729], [-4.889, 4.915, 7.729], [-6.687, 9.05, 7.808], [2.084, 9.05, 7.808], [5.048, 7.526, 7.733], [-3.724, 7.526, 7.733], [1.675, 5.075, 7.827], [-7.096, 5.075, 7.827], [-9.633, 8.266, 9.02], [-0.861, 8.266, 9.02], [-3.616, 10.112, 9.082], [-0.692, 1.842, 9.082], [-1.258, 3.982, 9.168], [-4.182, 12.252, 9.168], [2.256, 6.555, 9.336], [-6.516, 6.555, 9.336], [1.457, 2.078, 9.428], [-1.467, 10.348, 9.428], [-7.294, 14.472, 9.388], [-4.37, 6.202, 9.388], [-5.154, 14.119, 9.417], [-2.23, 5.849, 9.417], [-7.517, 8.417, 9.639], [1.255, 8.417, 9.639], [-8.092, 10.565, 9.661], [0.68, 10.565, 9.661], [0.834, 4.162, 9.713], [-2.09, 12.432, 9.713], [-1.653, 7.364, 10.9], [-4.577, 15.634, 10.9], [-7.909, 13.163, 11.02], [-4.986, 4.893, 11.02], [-4.985, 11.644, 11.035], [-2.061, 3.374, 11.035], [4.91, 7.481, 11.066], [-3.862, 7.481, 11.066], [-4.188, 9.584, 11.177], [-1.264, 1.314, 11.177], [1.66, 5.449, 11.177], [-7.112, 5.449, 11.177], [-6.275, 9.175, 11.279], [2.497, 9.175, 11.279], [-10.742, 9.514, 11.336], [-1.97, 9.514, 11.336], [0.427, 7.261, 11.34], [-8.344, 7.261, 11.34], [-7.112, 11.231, 11.419], [-4.188, 2.961, 11.419], [0.697, 4.229, 12.64], [-2.198, 12.508, 12.678], [-1.965, 6.239, 12.708], [-4.88, 14.494, 12.686], [-7.107, 14.328, 12.707], [-4.181, 6.071, 12.728], [-8.335, 10.184, 12.933], [0.43, 10.179, 12.931], [-1.465, 4.126, 12.974], [-4.367, 12.396, 12.97], [-7.29, 8.271, 12.974], [1.465, 8.265, 12.973], [2.494, 6.355, 13.027], [-6.266, 6.357, 13.044], [1.269, 2.193, 13.216], [-1.653, 10.464, 13.236], [-3.869, 10.3, 13.247], [-0.95, 2.018, 13.241], [-6.529, 12.292, 13.314], [-3.614, 4.019, 13.297], [1.248, 5.288, 14.476], [-1.626, 13.579, 14.538], [-6.25, 9.283, 14.625], [2.492, 9.26, 14.628], [4.909, 7.012, 14.584], [-3.876, 7.049, 14.625], [0.441, 7.355, 14.703], [-8.325, 7.374, 14.678], [-1.649, 6.953, 14.748], [-4.558, 15.222, 14.707], [-7.5, 11.094, 14.773], [1.279, 11.076, 14.753], [-10.744, 9.051, 14.88], [-1.943, 9.067, 14.88], [-0.85, 4.85, 14.918], [-3.752, 13.153, 14.914], [2.055, 3.363, 14.955], [-0.823, 11.653, 15.009], [-4.157, 9.186, 15.036], [-1.267, 0.871, 14.994], [-6.658, 12.354, 16.293], [-3.752, 4.159, 16.205], [2.285, 5.95, 16.206], [-6.511, 6.058, 16.311], [1.672, 8.097, 16.353], [-7.097, 8.177, 16.33], [-0.766, 2.323, 16.563], [-3.563, 10.66, 16.552], [4.426, 6.146, 16.511], [-4.321, 6.275, 16.593], [-10.245, 10.309, 16.561], [-1.412, 10.321, 16.638], [-8.07, 10.018, 16.634], [0.732, 9.97, 16.669], [-4.52, 12.532, 16.787], [-1.655, 4.225, 16.816], [-2.173, 6.393, 16.794], [-5.139, 14.701, 16.762], [3.77, 8.176, 16.866], [-4.987, 8.318, 16.97], [-7.407, 11.45, 18.183], [-4.613, 3.352, 17.987], [-10.869, 9.109, 18.247], [-1.961, 8.957, 18.122], [1.112, 7.369, 18.395], [-7.946, 7.678, 18.298], [2.05, 3.236, 18.294], [-0.835, 11.702, 18.38], [1.716, 5.281, 18.118], [-7.016, 5.626, 18.335], [-4.031, 9.557, 18.411], [-1.399, 1.156, 18.364], [-0.344, 4.946, 18.302], [-3.242, 13.351, 18.358], [3.907, 5.4, 18.523], [-4.824, 5.487, 18.53], [-5.263, 11.53, 18.617], [-2.674, 3.01, 18.627], [-1.101, 7.055, 18.498], [-10.056, 7.105, 18.489], [-4.177, 23.836, 20.315], [-4.725, 18.682, 19.702], [-12.911, 30.686, 20.277], [-7.766, 24.017, 21.09], [-8.61, 19.511, 20.574], [-10.937, 24.739, 20.879], [-12.604, 19.997, 20.36], [-13.825, 25.186, 20.051], [-9.972, 29.075, 19.942], [-5.494, 26.013, 21.075], [-6.309, 21.527, 20.777], [-1.737, 25.169, 20.952], [-8.85, 26.57, 21.011], [-10.123, 22.024, 20.806], [-12.419, 27.44, 20.872], [-13.115, 22.74, 21.102], [-3.41, 20.697, 21.001], [-16.482, 23.946, 21.046], [-3.65, 25.5, 23.048], [-5.066, 20.812, 23.094], [-6.324, 16.192, 23.2], [-7.091, 26.352, 23.156], [-8.264, 21.688, 22.98], [-10.476, 27.194, 23.057], [-11.514, 22.556, 23.159], [-13.582, 28.171, 23.142], [-14.861, 23.508, 23.125], [-5.84, 23.611, 22.984], [-7.201, 18.983, 22.956], [-2.778, 22.804, 22.788], [-9.363, 24.473, 23.169], [-10.551, 19.904, 22.788], [-12.695, 25.32, 22.938], [-8.283, 28.962, 22.746], [-15.776, 26.32, 22.536], [-11.305, 29.892, 22.679], [-4.426, 23.096, 25.299], [-5.726, 18.501, 25.299], [-12.873, 30.447, 25.299], [-7.675, 24.014, 25.299], [-8.975, 19.42, 25.299], [-10.924, 24.933, 25.299], [-12.223, 20.339, 25.299], [-14.172, 25.852, 25.299], [-9.624, 29.528, 25.299], [-5.401, 25.852, 25.299], [-6.7, 21.258, 25.299], [-2.152, 24.933, 25.299], [-8.65, 26.771, 25.299], [-9.949, 22.177, 25.299], [-11.898, 27.69, 25.299], [-13.198, 23.096, 25.299], [-3.452, 20.339, 25.299], [-16.447, 24.014, 25.299], [-3.777, 25.393, 27.624], [-5.076, 20.798, 27.624], [-6.376, 16.204, 27.624], [-7.025, 26.312, 27.624], [-8.325, 21.717, 27.624], [-10.274, 27.231, 27.624], [-11.574, 22.636, 27.624], [-13.523, 28.15, 27.624], [-14.822, 23.555, 27.624], [-6.051, 23.555, 27.624], [-7.35, 18.961, 27.624], [-2.802, 22.636, 27.624], [-9.299, 24.474, 27.624], [-10.599, 19.88, 27.624], [-12.548, 25.393, 27.624], [-8.0, 29.068, 27.624], [-15.797, 26.312, 27.624], [-11.249, 29.987, 27.624]]}, "notes_on_the_results": {"known_limit": "The work to part is the strained film's, while the metal's surface energy is the unstrained one. The contact angle, the cap on the work of adhesion and any interface energy therefore mix the two, and may be biased where the strain changes the film's area by over 5%, as it does in this cell. The size of that bias wasn't calculated. The size of a negative barrier is unsure. Such a value says only that this method finds no barrier, with r²SCAN+rVV10's Fermi level above even HSE06's bulk conduction edge. Electrons can then enter the ceramic and bend its bands over 1 to 3 nm, so the value depends on the depth at which it's read, which here is the middle of a thin slab. On TiO₂ and titanates, and less so on NaTaO₃ and WO₃, a negative value may come more from the line-up than from bending, as it depends on which atoms place the edge. Which atoms place the edge correctly wasn't established.", "warnings": ["By PET-MAD's energies of known phases, these two would react, by 0.67 eV an atom. This is their contact before any new phase has grown."]}, "run_times": ["search of a film's placings with PET-MAD (232 atoms): 504 s on 16 vCPUs (AMD EPYC).", "r²SCAN+rVV10 relaxation of a slab (232 atoms): 602 s on 60 vCPUs (AMD EPYC).", "r²SCAN+rVV10 relaxation of a slab, 4 runs (72 to 160 atoms): 112 to 1,503 s each on 16 vCPUs (AMD EPYC).", "r²SCAN+rVV10 levels of a slab (232 atoms): 241 s on 60 vCPUs (AMD EPYC)."]}